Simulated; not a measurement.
{"material": "amorphous SiO₂/largely crystalline HfO₂ with an oxide layer of 75% Na and 25% Tb", "family": "dipole layers between amorphous silica and largely crystalline hafnia", "design": {"dopant": "Na", "codopant": "Tb", "share": 25}, "added_cations_1e14_per_cm2": {"Na": 5.44, "Tb": 1.81}, "method": "Learned potentials made this structure. NEP89 quenched the two films, and PET-MAD relaxed them, and then, with every mass set to 25 u, melted the middle of the stack at 5000 K, held it at 3200 K for 4.5 ps, cooled it to 1400 K in 9 ps and then to 100 K, and relaxed it. r²SCAN in our DFT code at 500 eV (PAW, Γ point, dipole correction) then relaxed it for up to 12 steps, towards 0.12 eV/Å. Atoms tagged 0 stayed where the potentials put them, and those tagged 2 moved as one body. The undoped stacks' and crystalline oxides' values were calculated beforehand in our DFT code, with the same PAW files. A threshold shift is the vacuum step of a blank, which is the same stack with a layer of HfO₂, less this stack's. The learned potential is poor for open 4f shells, so it melted Y in place of Tb, and only the DFT relaxation tells the two apart. There Tb is trivalent, with its 4f electrons held in the core, so their levels are left out of the gap.", "check_against_measurements": "This method missed its check: for six elements, differences between mean shifts were 0.32 V off, where 0.25 was allowed and predicting no change gives 0.44. That supports a large change's direction, and not its size. The other quantities are unchecked. No measured shift was compared for Na. No measured shift was compared for Tb.", "limits": "There is no silicon channel, gate metal or fixed charge, and the layer was put at the interface by hand. The potentials have no explicit long-range electrostatics. PET-MAD's energies favour large dipoles more than r²SCAN's do, so it probably exaggerates differences between layers. The slab's free faces can set its gap. The melt's height is fixed by an assumed volume for each oxide, which the added thickness mostly repeats.", "note": "This is one small glass. Its step scatters from glass to glass by 0.6 to 1.2 V, depending on the layer, so only the mean of many is a prediction. A state's shares are as our DFT code divides it among the atoms, and another division would give other shares.", "caution": "Some of these results are doubtful; see the notes after them.", "zero_of_the_shifts": "The blank only adds HfO₂ to HfO₂, which should shift nothing, yet its vacuum step lies 0.26 ± 0.05 V from that of the stack with no layer, for an unknown cause. So the zero of these shifts is unsure by about that much, and those from the blank were mostly more negative than the measured ones.", "threshold_shift_of_all_cells_V": {"mean": -1.317, "standard_error": 0.083, "cells": 126, "mean_from_the_stack_with_no_layer": -1.059}, "r2SCAN": {"vacuum_step_hafnia_less_silica_eV": 0.856, "slab_gap_eV": 3.309, "highest_filled_state_shares": {"O": 0.94, "Si": 0.0, "Hf": 0.05, "Na": 0.01, "Tb": 0.0}, "lowest_empty_state_shares": {"O": 0.67, "Si": 0.23, "Hf": 0.0, "Na": 0.09, "Tb": 0.0}, "threshold_shift_V": -1.772, "largest_force_left_eV_per_angstrom": 0.283, "dopants": {"Na": {"effective_coordination_number": 4.28, "oxygen_bond_angstrom": 2.372, "share_of_its_oxygens_on_Si": 0.62, "share_of_its_oxygens_on_Hf": 0.5}, "Tb": {"effective_coordination_number": 4.83, "oxygen_bond_angstrom": 2.242, "share_of_its_oxygens_on_Si": 0.73, "share_of_its_oxygens_on_Hf": 0.45}}, "Si_O_Si_bridges": 42, "oxygens_on_one_Si": 12, "O_O_bonds": 0}, "structure_from_the_learned_potentials": {"cell_angstrom": [10.5, 10.5, 29.0], "elements": "O O O O O O O O O O Si O O Si O Si O Si Si Si O O Si O Si Si O O O O O O O O O Si Si Si Si O O O O Si Si Si Si O O O O O O Si O Si Si Si O Si Si O O O Si O O O O O O O O O Hf O O Hf O O O O Hf Hf O Hf Hf O O O O O O O Hf Hf Hf O O O Hf O O O O Hf O O O O O Hf Hf O O O O Hf O O O Hf Hf O O Hf Hf O O O Hf O Hf O O Hf Hf O Hf O Hf O O O O O O Na Na Na O Na Tb O Tb O Na Na", "tags": "11111101011001100110110011000111111010000000110010101101010001010100000021221212222211112112111112211221111222121222221121212211222221111121221111111111111111", "positions_angstrom": [[0.776, 5.1, 13.665], [4.449, 6.507, 11.104], [9.954, 5.114, 11.362], [2.843, 1.302, 11.069], [0.815, 2.939, 11.905], [3.02, 6.337, 13.306], [4.453, 9.65, 7.078], [0.971, 10.291, 14.81], [8.537, 1.467, 6.63], [8.365, 7.088, 10.773], [4.56, 6.325, 12.728], [7.376, 3.233, 5.317], [0.946, 4.693, 7.319], [3.985, 3.626, 12.747], [5.463, 0.371, 10.965], [6.876, 3.673, 9.24], [5.668, 2.308, 6.842], [4.202, 0.806, 11.957], [2.029, 2.734, 10.807], [7.638, 4.477, 6.358], [7.584, 4.61, 10.34], [6.977, 2.119, 9.775], [7.037, 1.801, 6.102], [3.736, 7.984, 9.137], [1.948, 10.184, 16.107], [9.919, 10.136, 9.916], [4.227, 7.091, 6.731], [0.634, 2.072, 6.91], [2.06, 8.692, 7.212], [7.562, 8.795, 12.582], [2.996, 3.816, 14.026], [5.384, 7.402, 13.495], [6.652, 10.061, 14.779], [3.158, 3.798, 11.327], [0.415, 10.373, 11.109], [10.15, 5.696, 7.342], [2.273, 5.284, 14.334], [1.544, 3.213, 7.648], [5.978, 0.838, 9.489], [6.539, 0.26, 5.725], [0.088, 8.867, 9.044], [5.784, 6.479, 8.707], [7.687, 3.846, 7.856], [4.573, 2.698, 7.968], [7.62, 8.494, 11.029], [5.055, 7.316, 9.89], [0.469, 8.68, 7.462], [9.09, 5.178, 6.217], [6.131, 8.39, 10.392], [5.279, 3.87, 8.882], [3.803, 10.109, 12.902], [10.352, 9.984, 6.686], [5.122, 4.771, 12.842], [7.957, 9.741, 13.827], [9.738, 0.863, 8.817], [10.425, 4.191, 12.608], [5.798, 6.813, 7.1], [8.869, 5.65, 10.309], [4.536, 1.378, 8.924], [9.944, 0.983, 7.216], [3.575, 8.362, 7.548], [8.397, 9.699, 10.294], [6.461, 5.6, 6.271], [2.763, 8.807, 15.864], [6.073, 9.755, 6.941], [4.734, 2.177, 12.712], [9.519, 5.755, 8.836], [6.605, 8.215, 6.789], [3.15, 3.108, 7.307], [6.627, 10.364, 8.357], [1.504, 2.949, 9.236], [10.481, 7.232, 6.945], [4.622, 1.371, 21.866], [0.917, 7.546, 17.888], [1.119, 8.092, 23.256], [1.117, 9.346, 21.672], [4.74, 2.507, 17.992], [6.368, 5.507, 22.155], [1.204, 2.19, 18.197], [1.122, 6.62, 21.868], [6.368, 4.133, 23.625], [8.116, 9.348, 21.673], [9.869, 5.509, 22.155], [4.621, 2.84, 23.257], [8.851, 8.843, 14.883], [1.153, 3.71, 19.612], [9.848, 1.369, 18.137], [9.828, 5.208, 20.121], [8.119, 6.623, 21.865], [8.378, 5.102, 17.928], [6.481, 0.024, 20.097], [1.122, 4.094, 21.676], [6.379, 8.068, 19.463], [7.866, 10.358, 17.892], [2.624, 6.205, 17.949], [1.122, 9.032, 19.361], [3.081, 1.322, 18.309], [2.871, 1.693, 23.683], [2.869, 4.134, 23.634], [1.088, 10.161, 17.589], [8.043, 3.907, 19.555], [9.864, 1.694, 23.683], [2.871, 6.944, 23.683], [6.375, 5.21, 20.023], [7.967, 2.418, 18.02], [7.543, 8.956, 16.446], [0.944, 5.012, 18.079], [6.368, 9.384, 23.631], [8.12, 1.376, 21.857], [4.619, 6.622, 21.864], [4.766, 10.434, 18.148], [9.867, 0.258, 22.156], [4.647, 4.052, 19.507], [6.368, 6.942, 23.682], [9.869, 6.944, 23.681], [4.625, 9.347, 21.67], [4.616, 4.095, 21.674], [2.869, 0.258, 22.155], [2.764, 10.432, 19.912], [6.327, 2.735, 19.949], [1.118, 1.371, 21.872], [4.686, 9.066, 19.585], [4.621, 8.092, 23.255], [9.925, 10.435, 19.745], [2.869, 9.385, 23.624], [8.119, 2.842, 23.252], [6.332, 1.337, 18.551], [2.996, 2.771, 19.806], [8.119, 4.1, 21.67], [6.374, 1.691, 23.68], [8.118, 8.092, 23.256], [9.868, 4.136, 23.627], [6.371, 0.255, 22.155], [2.767, 5.29, 19.951], [9.802, 2.737, 19.689], [9.849, 6.379, 18.512], [8.148, 9.04, 19.572], [8.519, 7.814, 17.764], [1.119, 2.844, 23.26], [3.077, 7.94, 19.101], [2.87, 5.506, 22.16], [9.864, 9.385, 23.628], [9.887, 7.917, 19.914], [4.38, 5.3, 17.93], [2.911, 0.958, 16.294], [8.607, 0.608, 13.322], [2.254, 5.838, 15.819], [6.376, 6.375, 17.956], [8.572, 3.7, 16.167], [2.314, 9.879, 9.911], [9.289, 3.442, 13.433], [7.41, 2.393, 12.444], [4.676, 8.937, 14.802], [5.873, 8.052, 16.42], [10.306, 1.514, 14.222], [9.766, 1.782, 16.177], [1.589, 9.502, 12.834], [0.53, 7.846, 15.596]]}, "structure_after_r2SCAN": {"cell_angstrom": [10.5, 10.5, 29.0], "elements": "O O O O O O O O O O Si O O Si O Si O Si Si Si O O Si O Si Si O O O O O O O O O Si Si Si Si O O O O Si Si Si Si O O O O O O Si O Si Si Si O Si Si O O O Si O O O O O O O O O Hf O O Hf O O O O Hf Hf O Hf Hf O O O O O O O Hf Hf Hf O O O Hf O O O O Hf O O O O O Hf Hf O O O O Hf O O O Hf Hf O O Hf Hf O O O Hf O Hf O O Hf Hf O Hf O Hf O O O O O O Na Na Na O Na Tb O Tb O Na Na", "tags": "11111101011001100110110011000111111010000000110010101101010001010100000021221212222211112112111112211221111222121222221121212211222221111121221111111111111111", "positions_angstrom": [[0.615, 4.883, 13.67], [4.474, 6.47, 11.075], [9.948, 5.088, 11.331], [2.844, 1.244, 11.025], [0.831, 2.879, 11.82], [2.793, 6.083, 13.015], [4.453, 9.65, 7.078], [0.834, 9.856, 14.337], [8.537, 1.467, 6.63], [8.356, 7.094, 10.738], [4.4, 6.28, 12.705], [7.376, 3.233, 5.317], [0.946, 4.693, 7.319], [4.006, 3.553, 12.639], [5.477, 0.329, 10.939], [6.876, 3.673, 9.24], [5.668, 2.308, 6.842], [4.199, 0.738, 11.926], [2.071, 2.684, 10.76], [7.638, 4.477, 6.358], [7.564, 4.628, 10.325], [6.98, 2.118, 9.763], [7.037, 1.801, 6.102], [3.736, 7.984, 9.137], [1.732, 9.682, 15.659], [9.899, 10.137, 9.925], [4.227, 7.091, 6.731], [0.634, 2.072, 6.91], [2.06, 8.692, 7.212], [7.254, 8.705, 12.467], [2.886, 3.574, 13.804], [4.99, 7.462, 13.495], [6.64, 9.885, 14.793], [3.234, 3.735, 11.189], [0.322, 10.404, 11.179], [10.15, 5.696, 7.342], [2.181, 5.032, 14.143], [1.544, 3.213, 7.648], [5.978, 0.838, 9.489], [6.539, 0.26, 5.725], [0.088, 8.867, 9.044], [5.784, 6.479, 8.707], [7.687, 3.846, 7.856], [4.573, 2.698, 7.968], [7.554, 8.48, 10.948], [5.04, 7.304, 9.874], [0.469, 8.68, 7.462], [9.09, 5.178, 6.217], [6.114, 8.416, 10.227], [5.279, 3.87, 8.882], [3.77, 10.042, 12.839], [10.352, 9.984, 6.686], [5.054, 4.76, 12.866], [7.81, 9.582, 13.696], [9.738, 0.863, 8.817], [10.329, 4.047, 12.514], [5.798, 6.813, 7.1], [8.855, 5.648, 10.303], [4.536, 1.378, 8.924], [9.944, 0.983, 7.216], [3.575, 8.362, 7.548], [8.382, 9.682, 10.271], [6.461, 5.6, 6.271], [2.474, 8.273, 15.369], [6.073, 9.755, 6.941], [4.788, 2.126, 12.617], [9.519, 5.755, 8.836], [6.605, 8.215, 6.789], [3.15, 3.108, 7.307], [6.627, 10.364, 8.357], [1.504, 2.949, 9.236], [10.481, 7.232, 6.945], [4.714, 0.816, 21.398], [1.051, 7.043, 17.591], [1.212, 7.537, 22.788], [1.209, 8.791, 21.204], [4.838, 1.965, 17.511], [6.46, 4.953, 21.687], [1.335, 1.618, 17.722], [1.214, 6.066, 21.4], [6.46, 3.578, 23.158], [8.208, 8.793, 21.205], [9.961, 4.954, 21.687], [4.713, 2.286, 22.789], [8.751, 8.528, 14.53], [1.236, 3.134, 19.149], [9.929, 0.857, 17.551], [9.91, 4.628, 19.664], [8.211, 6.068, 21.397], [8.491, 4.588, 17.463], [6.526, -0.511, 19.609], [1.215, 3.54, 21.208], [6.554, 7.534, 18.957], [8.04, 9.851, 17.504], [2.762, 5.705, 17.646], [1.154, 8.542, 18.977], [3.194, 0.81, 17.878], [2.963, 1.138, 23.215], [2.961, 3.579, 23.166], [0.842, 9.62, 17.075], [8.144, 3.363, 19.068], [9.957, 1.139, 23.215], [2.963, 6.389, 23.215], [6.476, 4.66, 19.548], [8.036, 1.915, 17.468], [7.547, 8.432, 16.15], [1.048, 4.48, 17.662], [6.461, 8.829, 23.163], [8.212, 0.821, 21.389], [4.712, 6.068, 21.396], [4.88, 9.871, 17.564], [9.959, -0.297, 21.688], [4.759, 3.501, 19.053], [6.46, 6.387, 23.214], [9.961, 6.389, 23.213], [4.718, 8.792, 21.202], [4.709, 3.541, 21.206], [2.961, -0.297, 21.687], [2.847, 9.907, 19.394], [6.441, 2.177, 19.464], [1.21, 0.816, 21.404], [4.867, 8.538, 19.098], [4.713, 7.537, 22.787], [10.028, 9.9, 19.34], [2.962, 8.83, 23.156], [8.211, 2.287, 22.784], [6.451, 0.822, 18.047], [3.098, 2.223, 19.361], [8.212, 3.545, 21.202], [6.466, 1.136, 23.212], [8.211, 7.538, 22.788], [9.96, 3.581, 23.159], [6.464, -0.299, 21.687], [2.873, 4.734, 19.526], [9.887, 2.175, 19.147], [9.972, 5.82, 18.093], [8.296, 8.514, 19.162], [8.739, 7.286, 17.225], [1.211, 2.289, 22.792], [3.269, 7.425, 18.683], [2.962, 4.951, 21.692], [9.956, 8.83, 23.16], [9.946, 7.355, 19.512], [4.487, 4.747, 17.498], [2.929, 0.251, 15.87], [8.413, 0.43, 13.115], [2.385, 5.519, 15.604], [6.461, 5.79, 17.494], [8.676, 3.237, 15.637], [2.267, 9.685, 10.234], [9.174, 3.194, 13.17], [7.259, 2.218, 12.396], [4.536, 8.967, 15.037], [5.822, 7.63, 16.213], [10.393, 1.106, 13.55], [9.995, 1.41, 15.643], [1.959, 8.49, 12.993], [0.177, 7.489, 15.463]]}, "notes_on_the_results": {"known_limit": "Where our DFT code holds a lanthanide's 4f shell in the core, it uses pslibrary's PAW files with an added f projector. That projector was set by agreement with VASP, so a repeat in VASP isn't wholly independent. "}, "run_times": ["melt and quench of 2 cells with the learned potential PET-MAD, 64 runs (158 atoms): 2,491 to 6,196 s each on 4 vCPUs (AMD EPYC, Intel Xeon).", "r²SCAN relaxation in our DFT code, 127 runs (158 atoms): 100 to 1,220 s each on 16 vCPUs (AMD EPYC, Intel Xeon).", "HSE06 single point in our DFT code, 4 runs (158 atoms): 748 to 918 s each on 16 vCPUs (Intel Xeon)."]}